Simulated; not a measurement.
{"formula": "Nb6PtAu", "space_group": "Pm-3", "property": "Mössbauer parameters", "of": {"nucleus": "197Au"}, "method": {"name": "r²SCAN", "program": "dft", "known_error": "In our tests on ten salts, and no alloy, its splittings missed the measured ones by 0.4 mm/s on average, and by as much where they were small."}, "notes": ["The parameters are for atoms at rest. They are calculated with harder PAW data than usual. Velocities are for the γ ray of 77.3 keV.", "The line was fitted to shifts from −1.47 to +2.45 mm/s, so one outside that range may be further off.", "The values leave out spin–orbit coupling."], "structure": {"cell": {"a": 5.194}, "sites": [["Nb", "6f", 0.2457, 0, 0.5], ["Pt", "1a", 0, 0, 0], ["Au", "1b", 0.5, 0.5, 0.5]], "relaxed_in": "r²SCAN", "starting_structure": "a calculated one from the Materials Project"}, "values": {"sites": {"Au": {"isomer_shift_mm_per_s": null, "quadrupole_splitting_mm_per_s": 0}}}, "ground_state": {"method": "r²SCAN", "program": "dft", "energy_above_hull_meV_per_atom": 12, "magnetic_order": "none"}, "notes_on_the_results": {"notes": ["At Au the isomer shift comes out as +5.06 mm/s.", "By Löwdin's projections, Au's d orbitals hold 9.42 electrons. These counts move charge from anions to cations, so they compare only between sites with like neighbours, and to about 0.03 electron.", "The isomer shift is against a source in Pt, from the density at the nucleus by a straight line that is fitted to the measured shifts of 12 sites. It misses those by nearly a fifth of their range, so the shift isn't given as a value."]}, "run_times": {"this_property": ["r²SCAN single point with electric field gradients (8 atoms, 2,662 k-points, 800 eV cutoff): 16 s on 16 vCPUs (AMD EPYC).", "r²SCAN single point with electric field gradients (8 atoms, 1,372 k-points, 800 eV cutoff): 38 s on 4 vCPUs (Intel Xeon).", "r²SCAN single point (8 atoms, 686 k-points): 13 s on 4 vCPUs (AMD EPYC).", "Together these used 7.7 vCPU-minutes."]}}